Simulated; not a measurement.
{"formula": "TiP2O7", "space_group": "Pa-3", "property": "relaxed structure and formation energy", "method": {"name": "r²SCAN", "program": "dft", "known_error": "On oxides and halides in our tests, it missed measured formation enthalpies by 0.07 eV per atom and volumes by 1% on average. Its competing phases and elements may have used any of our builds. Put on one zero, their energies agreed within 0.13 meV per atom in nine of ten, but about one magnetic run in fifty ended in another state."}, "notes": ["A learned potential took the relaxation's first steps, and DFT finished it. No distortion of lower symmetry was looked for, except any that an order of spins or orbitals brings, so the crystal may be unstable against one.", "The hull is built from a list of measured and predicted phases of these elements, in the same method. Most of those were relaxed by a learned potential and then loosely by DFT, which in a few left the potential's cell as it was.", "In our tests the cohesive energies of 22 transition metals missed by 0.4 eV per atom on average, and a compound carries its elements' errors in proportion.", "A label such as O1 counts that element's sites, in the structure's order.", "The formation energy is relative to ω-Ti (lower in r²SCAN than its usual form), black P (measured enthalpies usually start from red P or else from white P, which lies higher) and O₂ molecules.", "A real form can lie above another if it is made at high pressure or temperature. DFT can also misrank two forms, as r²SCAN puts rutile above anatase, and hcp Co above bcc.", "In a wide-gap oxide of Ti, V, Nb, Ta, Mo or W, the gap in r²SCAN is typically 0 to 15% below the measured edge of absorption, by our tests."], "caution": "Some of these results are doubtful; see the notes after them.", "values": {"formation_energy_eV_per_atom": -2.665, "energy_above_hull_meV_per_atom": 26, "cohesive_energy_eV_per_atom": 5.8, "band_gap_eV": 3.29, "gap_is_direct": false, "least_direct_gap_eV": 3.35, "density_g_per_cm3": 2.73, "volume_Å3_per_atom": 13.49, "magnetic_order": "none", "dimensions_of_bonding": 3, "is_polar": false, "nearest_neighbours_Å": {"P–O": 1.51, "Ti–O": 1.93}, "neighbours": {"Ti": "6 O at 1.93 Å [TiO₆ octahedron]", "P": "4 O (3 at 1.51 and 1 at 1.58 Å)", "O1": "2 P at 1.58 Å (180° apart)", "O2": "1 P at 1.51 Å and 1 Ti at 1.93 Å (P–O–Ti 167°)"}, "lowest_mixture_of_other_formulas": [{"formula": "TiP4O12", "space_group": "Pbcn", "share_of_atoms": 0.567, "formation_energy_eV_per_atom": -2.438, "structure_is_from": "the Materials Project"}, {"formula": "Ti2O(PO4)2", "space_group": "C2/m", "share_of_atoms": 0.433, "formation_energy_eV_per_atom": -2.845, "structure_is_by_analogy": true}], "energy_above_that_mixture_meV_per_atom": -51}, "measured": ["Measured on TiP2O7 (cubic, Pa-3): density 3.106 g/cm³ (x-ray data)."], "structure": {"cell": {"a": 8.142}, "sites": [["Ti", "4a", 0, 0, 0], ["P", "8c", 0.3883, 0.3883, 0.3883], ["O", "4b", 0.5, 0.5, 0.5], ["O", "24d", 0.0583, 0.7129, 0.4147]], "relaxed_in": "r²SCAN", "before_relaxation": {"source": "a calculated one from the Materials Project", "space_group": "Pa-3", "cell": {"a": 8.133}, "sites": [["Ti", "4a", 0, 0, 0], ["P", "8c", 0.3887, 0.3887, 0.3887], ["O", "4b", 0.5, 0.5, 0.5], ["O", "24d", 0.058, 0.7137, 0.4153]]}}, "notes_on_the_results": {"notes": ["Through its 6 O, Ti shares corners with 6 P. Through its 4 O, P shares corners with 3 Ti and 1 P (P–O–P 180°).", "The crystal lies 26 meV per atom above another structure of this formula, one built by analogy with a form of TiAs₂O₇, in space group P2_1/c. That structure has a formation energy of −2.691 eV per atom and 12.9 Å³ per atom, and is listed with 40 atoms in its primitive cell. On its own mesh of k-points, that structure's gap is 3.3 eV in r²SCAN.", "The relaxed crystal is itself among the listed phases, one from the Materials Project, and the Materials Project or the COD lists a sample in its space group.", "No moments survive from a start with parallel spins.", "The band gap is indirect, from a point near k = (0.33, 0, 0.2) to Γ. At their nearest, the two edges' k-points lie 0.30 Å⁻¹ apart. The least direct gap lies at Γ. Here k is in the reciprocal axes of the conventional cell."]}, "run_times": {"relaxation_and_ground_state": ["The learned potential PET-MAD, first guess at the structure, which DFT may not use (40 atoms): 15 s on 4 vCPUs (AMD EPYC).", "r²SCAN single point (40 atoms, 3×3×3 k-mesh, spin-polarised): 25 s on 4 vCPUs (AMD EPYC).", "r²SCAN single point (40 atoms, 5×5×5 k-mesh): 7 s on 16 vCPUs (AMD EPYC).", "r²SCAN relaxation (40 atoms, 3×3×3 k-mesh, 4 steps): 6 s on 16 vCPUs (Intel Xeon).", "r²SCAN single point with band energies, 2 runs (40 atoms, 3×3×3 k-mesh): 9 s (bands at 21 k-points) and 12 s (bands at 31 k-points) on 16 vCPUs (AMD EPYC).", "Together these used 12 vCPU-minutes."]}}